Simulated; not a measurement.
{"formula": "LaCoNi", "space_group": "P-6m2", "property": "plasma frequency and Fermi velocity", "method": {"name": "r²SCAN", "program": "The DFT code and BoltzTraP2 26.3.1", "known_error": "In our tests on 28 metals, its plasma frequencies missed the measured ones by 13% in the median and were mostly too high, most of all in the magnets Fe and FeSn, at 1.7 and 2.6 times the measured."}, "notes": ["BoltzTraP2 interpolated the bands from 725 irreducible k-points. The sums over the Fermi surface are at 300 K, without spin–orbit coupling, averaged over magnetic domains. The plasma frequency is Drude's, unscreened. All electrons are taken to have one mean free path λ, which isn't calculated. Correlations that make electrons heavier are left out.", "These are the figures of the magnetic order that is given, and can change much with that order.", "The remaining notes are on the crystal's structure and ground state.", "r²SCAN puts the magnetic metals Cr, Fe and Co too low in energy beside many of their compounds, so one that has been made can seem unstable, most of all where that element is among its competing phases.", "r²SCAN can give a metal moments that are too large, or that the real one lacks, and can choose the wrong order."], "caution": "Some of these results are doubtful; see the notes after them.", "values": {"plasma_frequency_eV": 1.45, "rms_fermi_velocity_1e5_m_per_s": 3.62, "resistivity_times_mean_free_path_1e-16_ohm_m2": 89.3, "lowest_plasma_frequency_eV": 1.17, "highest_plasma_frequency_eV": 1.58, "resistivity_times_mean_free_path_along_best_axis_1e-16_ohm_m2": 78.1, "resistivity_times_mean_free_path_along_worst_axis_1e-16_ohm_m2": 125}, "structure": {"cell": {"a": 4.057, "c": 4.082}, "sites": [["La", "1a", 0, 0, 0], ["Co", "1d", "1/3", "2/3", 0.5], ["Ni", "1f", "2/3", "1/3", 0.5]], "relaxed_in": "r²SCAN", "starting_structure": "a calculated one from the Alexandria database"}, "ground_state": {"method": "r²SCAN", "program": "dft", "energy_above_hull_meV_per_atom": 128, "magnetic_order": "antiferromagnetic"}, "notes_on_the_results": {"notes": ["The plasma frequency is 1.58 eV in the ab plane and 1.17 along c, with a root mean square of 1.45. On their own k-mesh, these sums have 0.12 states per eV and atom at the Fermi level.", "The resistivity times λ is 78.1 × 10⁻¹⁶ Ω m² in the ab plane and 125 along c, with a harmonic mean of 89.3.", "In this method it has few carriers, whose number rests on a slight overlap of the bands, so these figures are only rough.", "The remaining notes are on the crystal's structure and ground state.", "Another structure of this formula, one from Alexandria in space group Imma, lies 50 meV per atom below the crystal.", "In its magnetic order, a distortion strains the crystal by up to 1.0% and shifts atoms by up to 0.03 Å, which is averaged out in the structure that is given."]}, "run_times": {"this_property": ["r²SCAN single point with band energies, 5 runs (6 atoms, 2,400 k-points, spin-polarised): from 68 s (bands at 304 k-points) to 93 s (bands at 320 k-points) on 16 vCPUs (Intel Xeon), summing to 6.7 min.", "BoltzTraP2, band interpolation and Boltzmann transport, 3 runs (6 atoms, 16 bands): from 6 s (120 irreducible k-points) to 8 s (725 irreducible k-points) on 4 vCPUs (AMD EPYC), summing to 21 s.", "Together these used 1.8 vCPU-hours."]}}